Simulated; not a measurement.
{"formula": "CaSi2", "space_group": "R-3m", "property": "optical response and colour of a metal", "method": {"name": "r²SCAN", "program": "dft", "known_error": "In our tests on 21 metals, its reflectance near 633 nm missed the measured one by 4 percentage points in the median, but by 19 to 28 in copper, TiN and AuAl₂, and in an earlier test by 38 in VN."}, "notes": ["The spectrum is that of independent particles, without local fields or spin–orbit coupling. The free electrons' damping isn't calculated, but taken as 0.1 eV. The transitions between bands are smeared by 0.1 eV, and their lifetimes, which would smooth peaks and dips, are left out.", "A reflectance is a flat surface's at normal incidence, and the colour is that of its mirror reflection in daylight. They and ε are means over polarisations. The film is free-standing and has that mean ε, and the sunlight is AM1.5G. The sphere is far smaller than the wavelength, and a value for a range is a mean over photon energy.", "The lowest plasmon is taken as the first energy at which ε₁ rises through zero with an ε₂ under 2, or under 5 if that zero is sharp. The strongest peak of energy loss can lie far higher."], "values": {"unscreened_plasma_energy_of_free_electrons_eV": 2.11, "least_unscreened_plasma_energy_over_polarisations_eV": 1.86, "polarisation_of_plasmon_and_onset": "along c", "lowest_plasmon_eV": 0.65, "interband_onset_eV": 0.74, "width_of_clear_window_above_plasmon_eV": 0.09, "reflectance_percent": {"450 nm": 47, "550 nm": 43, "633 nm": 39, "650 nm": 39}, "permittivity_at_633_nm": {"ε1": 17, "ε2": 7.1}, "interband_ε2": {"0.5 eV": 0.0, "0.75 eV": 0.48, "1 eV": 2.1, "1.25 eV": 3.4, "1.5 eV": 4.3, "2 eV": 7.4, "3 eV": 17, "5 eV": 13}, "colour_CIELAB": {"L*": 71, "a*": -1, "b*": -5, "C*": 5}, "sunlight_absorbed_by_an_opaque_piece_percent": 62, "daylight_through_a_10_nm_film_percent": 31, "width_of_hyperbolic_range_eV": 0.06, "absorption_of_a_small_sphere_in_water_um2_per_um3": {"400 to 700 nm": 7.7, "700 to 1350 nm": 2.1}, "mean_interband_ε2_from_800_to_2500_nm": 2.1}, "structure": {"cell": {"a": 3.837, "c": 15.823}, "sites": [["Ca", "3a", 0, 0, 0], ["Si", "6c", 0, 0, 0.197]], "relaxed_in": "r²SCAN", "starting_structure": "a calculated one from the Materials Project"}, "ground_state": {"method": "r²SCAN", "program": "dft", "energy_above_hull_meV_per_atom": 0, "magnetic_order": "none"}, "notes_on_the_results": {"notes": ["The free electrons' plasma energy is 2.11 eV (1.9 across c and 2.5 along c). The plasmon is given for light polarised along c, where the crystal conducts best. With the transitions between bands, the lowest plasmon lies at 0.65 eV, where that polarisation's ε₁ rises through zero and ε₂, with the free electrons' part, is 2.5. With such a loss a zero counts only if its width is under a fifth of its energy, and this one's is 0.09 eV, which depends on the assumed damping. By axis, the lowest plasmons are: none under 8 eV (a zero at 0.48 eV is too damped) across c and 0.65 eV along c.", "Up to 8 eV, the mean ε₂ of the transitions between bands has a local peak of 20 at 2.7 eV. For light polarised along c, the ε₂ of the transitions between bands first reaches 1 at 0.74 eV. It stays under 1 from the plasmon up to 0.74 eV, which is a clear window of 0.09 eV, less than the transitions are smeared by.", "At 633 nm, depending on the polarisation, it reflects 42% across c and 35% along c, a contrast of 7 points.", "Between 0.5 and 5 eV, a small sphere of it in water absorbs with its most prominent peak at 0.60 eV, where its cross-section for each volume is 7.7 μm² per μm³ and ε is −2.9 + 3.0i for the polarisation that absorbs most. By 5 eV that cross-section has risen further, to 45. The sphere's plasmon needs ε₁ near −3.5 and a small ε₂.", "From 0.53 eV to 0.59 eV the crystal is hyperbolic: ε₁ is negative for one polarisation and positive for another, and in both larger in size than ε₂. The loss matters least at 0.55 eV, where ε is 3.6 + 2.0i across c and −6.5 + 3.8i along c. Its lower end is set by the positive ε₁, where ε is 2.3 + 2.4i across c. Its upper end is set by the negative ε₁, where ε is −2.9 + 3.0i along c."]}, "run_times": {"this_property": ["r²SCAN single point with independent-particle optics (3 atoms, 1,323 k-points, 25 empty bands): 7.0 min on 4 vCPUs (AMD EPYC)."]}}